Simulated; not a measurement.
{"formula": "NiB", "space_group": "Cmcm", "property": "relaxed structure and ground state", "method": {"name": "AM05", "program": "VASP 6.6.1", "in_general": "The crystal is relaxed with density functional theory in VASP, a plane-wave PAW code, using AM05, a GGA functional, with spin. DFT starts from a learned potential's guess (PET-MAD or PET-OMat) where that lies near the starting structure, and from the starting structure too where the guess goes far. A few collinear magnetic orders are tried wherever a moment survives, and the relaxation keeps the starting symmetry unless such an order lowers it. All this is at 0 K, for perfectly ordered crystals, without zero-point energy, spin–orbit coupling, a Hubbard U or long-range dispersion forces. VASP gives the energies, forces and stresses, and our own optimiser moves the atoms and the cell, with the stress corrected for the finite cutoff."}, "structure": {"cell": {"a": 2.873, "b": 7.315, "c": 2.971}, "sites": [["Ni", "4c", 0, 0.1467, 0.25], ["B", "4c", 0, 0.4317, 0.25]], "relaxed_in": "AM05", "starting_structure": "a measured one from the Crystallography Open Database", "before_relaxation": {"space_group": "Cmcm", "cell": {"a": 2.925, "b": 7.396, "c": 2.966}, "sites": [["Ni", "4c", 0, 0.146, 0.25], ["B", "4c", 0, 0.44, 0.25]]}}, "values": {"volume_Å3_per_atom": 7.81, "density_g_per_cm3": 7.39, "formation_energy_eV_per_atom": -0.32, "band_gap_eV": 0.0, "magnetic_order": "none"}, "measured": ["Measured at an unlisted temperature: a = 2.925 Å, b = 7.396 Å and c = 2.966 Å (Wyckoff, Crystal Structures, volume 1, 1963; COD 9008947). The relaxed volume is 2.7% smaller. In the measured cell, the relaxed fractional coordinates put every atom within 0.07 Å of its measured place."], "notes_on_the_results": {"notes": ["Relaxed NiB: space group Cmcm, 4 atoms in the primitive cell, 7.81 Å³ per atom, 7.39 g/cm³", "Neighbours: Ni has 7 B (1 at 2.08, 2 at 2.13 and 4 at 2.14 Å) and 6 Ni (4 at 2.56 and 2 at 2.61 Å). B has 2 B at 1.79 Å (112° apart) and 7 Ni (1 at 2.08, 2 at 2.13 and 4 at 2.14 Å).", "Formation energy: −0.320 eV per atom, from ferromagnetic fcc Ni (space group Fm-3m) and α-rhombohedral B (space group R-3m).", "Magnetism: no moments. No lower state came from starting with parallel spins.", "Band gap (AM05): none, so it is a metal. The density of states at the Fermi level, averaged over about 0.1 eV, is 0.28 per eV per atom."]}, "run_times": {"this_calculation": ["VASP, AM05 single point, 3 runs (4 atoms, light settings): from 15 s (160 k-points, spin-polarised) to 21 s (864 k-points, spin-polarised) on 16 vCPUs, summing to 51 s.", "The learned potential PET-OMat, finite-difference Hessian to precondition DFT's relaxation, 2 runs (4 atoms): 6 to 7 s each on 4 vCPUs (AMD EPYC).", "VASP, AM05 relaxation, 2 runs (4 atoms): 46 s (560 k-points, 4 steps) and 87 s (3,600 k-points, 3 steps) on 16 vCPUs.", "VASP, AM05 single point with band energies (4 atoms, 1,440 k-points, bands at 550 k-points): 56 s on 16 vCPUs (AMD EPYC).", "Together these used 65 vCPU-minutes."]}}